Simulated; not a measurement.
{"material": "3 layers of H-MoTe₂, stacked as AbA CaC AcA", "series": ["3 layers of H-MoTe₂: the stacking changes"], "method": "Plane-wave PAW DFT in VASP, with static nuclei and a dipole correction, for a free-standing stack. It's relaxed in r²SCAN+rVV10 at 380 eV and 12×12 k-points, and again in each of rev-vdW-DF2, optB86b-vdW and LDA, on that method's own lattice. The lattice is the lone layer's. HSE06-D3(BJ) gives single points on the r²SCAN+rVV10 structures, at 350 eV and 9×9 k-points. Levels are generalised Kohn–Sham ones, on the mesh and the lines of symmetry, or for HSE06 on its mesh and at the main method's edges and valleys. Spin–orbit coupling is left out unless it's named, and starts with spin were tried in r²SCAN+rVV10. Each layer's type of structure is assumed, and it may never have been made in that form. The stacking is chosen, and keeps its threefold symmetry. It needn't be the lowest. The FFT grids are set by hand, so that compared runs share them, and VASP warns wherever one is under its accurate size.", "definitions": "A stacking's letters are its planes' sites from the bottom, with capitals for the anions and a space between layers. Two layers are parallel if the sites run the same way from the first plane of each to its second. The binding energy is against the layers alone on the same lattice, per area of one interface, and a spacing is between the facing planes of atoms. The potential's step is the electrostatic potential in the vacuum above less that below, and so is positive where the dipole points up. An electron's vacuum level is that much higher below than above. The polarisation is the dipole per area, which is ε₀ times the step. The moved electrons are those that cross the middle of a gap as the layers are put together.", "known_errors": ["Against measurements, r²SCAN+rVV10's mean absolute error, as a share of their mean, is 16% for the steps of BN's and four dichalcogenides' parallel stacks of 2 to 6 layers (chiefly Wang et al., arXiv:2108.07659, and Cao et al., arXiv:2407.20303; 14 values, mostly too low; 18% in changes between like cases, with 13 of 16 the right way; mark met); 0.3% for hexagonal layers' lattice constants, against their bulk crystals' (11 values, mostly too high; 2.2% in changes between like cases, with 53 of 53 the right way; mark met); 1.6% for the distances between layers' middles, against their bulk crystals' (13 values, mostly too high; 3.4% in changes between like cases, with 67 of 67 the right way; mark met). The marks are our own, and were set beforehand.", "r²SCAN+rVV10's steps are 10% off measured ones in bilayers and 20% in thicker stacks, for BN and dichalcogenides. It puts MoS₂'s above those of WS₂, MoSe₂ and WSe₂, where the one study of all four puts it lowest.", "The LDA has no long-range dispersion. Its binding energies in an early sample of bilayers differ from r²SCAN+rVV10's by 34% (144 cases, mostly below, and 50% at worst).", "Band edges and gaps weren't checked against measurements. These methods' gaps, HSE06's included, are usually under a free layer's quasiparticle gap."], "layers": [{"layer": "H-MoTe₂", "structure": "trigonal prismatic (H)", "r²SCAN+rVV10": {"own_lattice_constant_A": 3.536, "strain_percent": 0.0, "size_of_its_own_step_V": 0.0}}], "each_layer_against_the_one_below": ["parallel", "antiparallel"], "lattice_constant_A": {"r²SCAN+rVV10": 3.536, "LDA": 3.465}, "spacings_from_the_bottom_A": {"r²SCAN+rVV10": [3.569, 3.527], "LDA": [3.339, 3.282]}, "potential's_step_mV": {"r²SCAN+rVV10": 51.9, "LDA": 68.9, "HSE06-D3(BJ)": 51.3}, "methods_agree_on_its_sign": "yes", "polarisation_pC_per_m": {"r²SCAN+rVV10": 0.46, "LDA": 0.61, "HSE06-D3(BJ)": 0.454}, "rise_of_the_mean_potential_at_the_atoms_from_each_layer_to_the_next_mV": {"r²SCAN+rVV10": [56.1, -5.2], "LDA": [77.5, -10.6], "HSE06": [58.2, -7.3]}, "electrons_moved_up_across_each_gap_1e12_per_cm2": {"r²SCAN+rVV10": [-1.66, 0.1]}, "gap_eV": {"r²SCAN+rVV10": 1.058, "LDA": 0.813, "HSE06": 1.391}, "valence_and_conduction_edges_against_the_vacuum_above_eV": {"r²SCAN+rVV10": [-5.002, -3.945], "LDA": [-4.986, -4.173], "HSE06": [-5.154, -3.763]}, "their_places": {"r²SCAN+rVV10": ["Γ, with 23%, 58% and 19% on the layers from the bottom", "0.60 of the way from Γ to K, with 15%, 52% and 33% on the layers from the bottom"], "HSE06": ["K, with 99%, 1% and 0% on the layers from the bottom", "0.60 of the way from Γ to K, with 15%, 52% and 33% on the layers from the bottom"]}, "r²SCAN+rVV10_structure": {"cell_A": [[3.0624, -1.7681, 0.0], [3.0624, 1.7681, 0.0], [0.0, 0.0, 32.0]], "fractional_positions": {"Te": "0.0000 0.0000 0.2203; 0.0000 0.0000 0.3327; 0.6667 0.6667 0.4442; 0.6667 0.6667 0.5566; 0.0000 0.0000 0.6669; 0.0000 0.0000 0.7793", "Mo": "0.3333 0.3333 0.2765; 0.0000 0.0000 0.5004; 0.6667 0.6667 0.7231"}}, "run_times": ["r²SCAN+rVV10 relaxation in VASP, 3 runs (3 atoms): 48 to 120 s each on 8 vCPUs (AMD EPYC, Intel Xeon).", "r²SCAN+rVV10 relaxation in VASP (9 atoms): 427 s on 16 vCPUs (AMD EPYC).", "r²SCAN+rVV10 single point and bands in VASP (9 atoms): 292 s on 16 vCPUs (AMD EPYC).", "rev-vdW-DF2 relaxation in VASP, 3 runs (3 to 9 atoms): 64 to 271 s each on 8 vCPUs (AMD EPYC).", "rev-vdW-DF2 single point and bands in VASP (9 atoms): 97 s on 16 vCPUs (AMD EPYC).", "rev-vdW-DF2 single point and bands with spin–orbit coupling in VASP (9 atoms): 401 s on 32 vCPUs (Intel Xeon).", "optB86b-vdW relaxation in VASP, 3 runs (3 to 9 atoms): 65 to 251 s each on 8 vCPUs (AMD EPYC).", "optB86b-vdW single point and bands in VASP (9 atoms): 156 s on 16 vCPUs (AMD EPYC).", "LDA relaxation in VASP, 3 runs (3 to 9 atoms): 40 to 363 s each on 8 vCPUs (AMD EPYC).", "LDA single point and bands in VASP (9 atoms): 126 s on 16 vCPUs (AMD EPYC).", "r²SCAN+rVV10 single points with spin in VASP (9 atoms): 663 s on 16 vCPUs (AMD EPYC).", "r²SCAN+rVV10 single points of the layers, together and alone, in VASP (9 atoms): 224 s on 16 vCPUs (Intel Xeon).", "HSE06-D3(BJ) single point in VASP (9 atoms): 2,480 s on 32 vCPUs (AMD EPYC)."]}